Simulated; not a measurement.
{"formula": "HfZr4C5", "space_group": "I4/mmm", "property": "electron–phonon coupling and superconductivity", "method": {"name": "Harmonic phonons and their coupling to the electrons by linear response in PBEsol, with spin–orbit coupling, and then the isotropic Eliashberg equations, with an assumed μ* of 0.13, the conventional value (arXiv:cond-mat/9604124), which we take at the phonons' root mean square energy", "program": "dft", "known_error": "In our tests on 11 heavy superconductors it gave 0.4 to 3.4 times the measured transition temperatures, and typically 0.8 times."}, "notes": ["The mesh of phonons stands for a supercell 16 Å wide. The electrons' smearing of 0.4 eV, with which the phonons were calculated, can hide a weak charge-density wave. For the sums over the Fermi surface, the phonons and their coupling were interpolated onto a much denser mesh.", "A transition temperature of zero means that none was found down to 0.1 K.", "It's in PBEsol since we don't run r²SCAN's linear response with spin–orbit coupling."], "caution": "Some of these results are doubtful; see the notes after them.", "values": {"electron_phonon_coupling_lambda": 0.16, "lambda_by_the_element_that_moves": {"Hf": 0.01, "Zr": 0.04, "C": 0.1}, "three_lowest_branches_share_of_lambda_percent": 10, "most_strongly_coupled_share_of_the_zone_that_gives_half_of_lambda_percent": 17, "superconducting_temperature_K": 0.0, "superconducting_temperature_at_other_mu_star_K": {"0.10": 0, "0.16": 0}, "superconducting_temperature_anisotropic_K": 0.0, "sommerfeld_coefficient_with_phonon_enhancement_mJ_per_K2_per_mol_of_formula_units": 3.3, "states_of_both_spins_at_fermi_level_per_eV_per_atom": 0.12, "plasma_energy_eV": 3.0, "root_mean_square_fermi_speed_1e6_m_per_s": 0.6, "coupling_weighted_logarithmic_mean_phonon_energy_meV": 42, "coupling_weighted_root_mean_square_phonon_energy_meV": 52, "lambda_times_mean_square_phonon_energy_meV2": 420, "phonon_energy_below_which_half_of_lambda_lies_meV": 57, "highest_phonon_energy_meV": 83}, "structure": {"cell": {"a": 3.321, "c": 23.494}, "sites": [["Hf", "2a", 0, 0, 0], ["Zr", "4e", 0, 0, 0.1998], ["Zr", "4e", 0, 0, 0.4006], ["C", "2b", 0, 0, 0.5], ["C", "4e", 0, 0, 0.099], ["C", "4e", 0, 0, 0.3002]], "relaxed_in": "r²SCAN", "starting_structure": "a calculated one from the Alexandria database"}, "ground_state": {"method": "r²SCAN", "program": "dft", "energy_above_hull_meV_per_atom": 3, "magnetic_order": "none"}, "notes_on_the_results": {"notes": ["The values aren't for the structure given, but for the one to which it relaxes again in PBEsol without spin–orbit coupling, where its volume is 2.6% smaller.", "With an eighth of the points on the mesh for the Fermi surface, λ comes out 3% higher. The full mesh's density of states is within 3% of the converged one. The phonons' own mesh wasn't refined. The phonons were calculated directly at none of the wavevectors that would double the primitive cell, so an instability there could be missed."]}, "run_times": {"this_property": ["PBEsol single point, 2 runs (10 atoms): 5 s (81 k-points) and 12 s (675 k-points) on 4 vCPUs (Intel Xeon 6975P-C).", "PBEsol relaxation (10 atoms, 288 k-points, 5 steps): 7 s on 4 vCPUs (AMD EPYC 9R45).", "PBEsol+SOC DFPT electron–phonon coupling with its ground state, Boltzmann resistivity and Eliashberg equations (10 atoms, 200 k-points, 25-point q-mesh, 5,400-point fine k- and q-mesh): 98 min on 60 vCPUs (Intel Xeon).", "Together these used 98 vCPU-hours."]}}